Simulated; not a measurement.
{"formula": "In3ZrF7", "space_group": "P1", "property": "electric field gradients and quadrupole couplings", "method": {"name": "r²SCAN+rVV10", "program": "dft", "known_error": "In our tests on 74 crystals, 83 quadrupole couplings of various elements lay typically 10% from the measured ones, and within 25% four times in five, though small ones can be far off."}, "notes": ["The gradients are for atoms at rest. Vzz is the tensor's principal value of largest size. A coupling is the size of eQVzz/h, for the isotope's tabulated quadrupole moment Q (Stone, IAEA, INDC(NDS)-0833, 2021). A site's number counts its element's sites in the structure's order.", "Spin–orbit coupling is left out, which can move the gradients at and beside In. In our tests it moved some heavy elements' by next to nothing, and Bi's in Bi₂Se₃ by over half.", "The remaining notes are on the crystal's structure and ground state.", "The gap of a halide in r²SCAN+rVV10 is typically 25 to 35% too narrow, by our tests."], "caution": "Some of these results are doubtful; see the notes after them.", "values": {"sites": {"In1": {"Vzz_1e21_V_per_m2": -14.7, "asymmetry": 0.21, "Vzz_axis": "towards a neighbouring F", "isotope": "115In", "quadrupole_coupling_size_MHz": 275, "highest_NQR_line_MHz": 45.7}, "In2": {"Vzz_1e21_V_per_m2": -7.31, "asymmetry": 0.17, "Vzz_axis": "at 18° to its shortest bond (to F)", "isotope": "115In", "quadrupole_coupling_size_MHz": 136, "highest_NQR_line_MHz": 22.7}, "In3": {"Vzz_1e21_V_per_m2": -6.78, "asymmetry": 0.38, "Vzz_axis": "at 37° to its shortest bond (to F)", "isotope": "115In", "quadrupole_coupling_size_MHz": 126, "highest_NQR_line_MHz": 20.8}, "Zr": {"Vzz_1e21_V_per_m2": 1.79, "asymmetry": 0.99, "isotope": "91Zr", "quadrupole_coupling_size_MHz": 7.6, "highest_NQR_line_MHz": 2.02}, "F1": {"Vzz_1e21_V_per_m2": 3.88, "asymmetry": 0.55}, "F2": {"Vzz_1e21_V_per_m2": 3.45, "asymmetry": 0.57}, "F3": {"Vzz_1e21_V_per_m2": 3.03, "asymmetry": 0.31}, "F4": {"Vzz_1e21_V_per_m2": 2.97, "asymmetry": 0.55}, "F5": {"Vzz_1e21_V_per_m2": -2.43, "asymmetry": 0.2}, "F6": {"Vzz_1e21_V_per_m2": 3.4, "asymmetry": 0.35}, "F7": {"Vzz_1e21_V_per_m2": -6.17, "asymmetry": 0.62}}}, "structure": {"cell": {"a": 5.223, "b": 6.39, "c": 6.407, "alpha": 105.53, "beta": 108.59, "gamma": 93.67}, "sites": [["In", "1a", 0, 0, 0], ["In", "1a", 0.2356, 0.77, 0.447], ["In", "1a", 0.7243, 0.1811, 0.4178], ["Zr", "1a", 0.4773, 0.4727, 0.8978], ["F", "1a", 0.1809, 0.3808, 0.5752], ["F", "1a", 0.201, 0.3627, 0.0189], ["F", "1a", 0.3697, 0.7727, -0.0757], ["F", "1a", 0.5876, 0.1721, 0.822], ["F", "1a", 0.7428, 0.5587, 0.7539], ["F", "1a", 0.7596, 0.5726, 0.2164], ["F", "1a", 0.9773, 0.972, 0.6392]], "relaxed_in": "r²SCAN+rVV10", "starting_structure": "a calculated one from the Alexandria database"}, "ground_state": {"method": "r²SCAN+rVV10", "program": "dft", "energy_above_hull_meV_per_atom": 60, "magnetic_order": "none"}, "notes_on_the_results": {"notes": ["By Löwdin's projections, In1's p orbital along the axis of Vzz holds 0.41 electrons, and the two across it 0.24 each on average; In2's p orbital along the axis of Vzz holds 0.28 electrons, and the two across it 0.24 each on average; In3's p orbital along the axis of Vzz holds 0.31 electrons, and the two across it 0.26 each on average. These counts move charge from anions to cations, so they compare only between sites with like neighbours, and to about 0.03 electron. In our tests an imbalance of under 0.2 electron followed the gradient poorly.", "Where the asymmetry is near 1, Vzz's sign and axis say little.", "The remaining notes are on the crystal's structure and ground state.", "The crystal's relaxation moved far from the starting structure."]}, "run_times": {"this_property": ["r²SCAN+rVV10 single point with electric field gradients (11 atoms, 210 k-points): 14 s on 16 vCPUs (AMD EPYC).", "r²SCAN+rVV10 single point (11 atoms, 210 k-points): 19 s on 16 vCPUs (AMD EPYC).", "Together these used 8.8 vCPU-minutes."]}}